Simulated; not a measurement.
{"formula": "HgCdTe2", "space_group": "Cm", "property": "a calculation that gave no result", "of": {"calculation": "the electrons' response", "settings": {"functional": "hse06"}}, "method": {"name": "the electrons' response in HSE06, for the crystal as relaxed in r²SCAN+rVV10", "program": "dft"}, "notes": ["The remaining notes are on the crystal's structure and ground state.", "The ground state's two gaps alone don't show whether spin–orbit coupling has inverted the bands.", "With spin–orbit coupling a gap in r²SCAN+rVV10 is usually too narrow, unless the bands are inverted, so it needn't be nearer the real one than the gap without."], "caution": "The crystal's structure or ground state is in some doubt; see the notes after the results.", "structure": {"cell": {"a": 15.299, "b": 4.614, "c": 7.979, "beta": 100.05}, "sites": [["Hg", "2a", 0, 0, 0], ["Hg", "2a", 0.25, 0, 0.7497], ["Cd", "2a", 0.5001, 0, 0.4996], ["Cd", "2a", 0.7501, 0, 0.2491], ["Te", "2a", 0.1878, 0, 0.0629], ["Te", "2a", 0.4376, 0, 0.812], ["Te", "2a", 0.6872, 0, 0.5613], ["Te", "2a", 0.9374, 0, 0.3134]], "relaxed_in": "r²SCAN+rVV10", "starting_structure": "a calculated one from the Alexandria database"}, "ground_state": {"method": "r²SCAN+rVV10", "program": "dft", "energy_above_hull_meV_per_atom": 5, "magnetic_order": "none"}, "notes_on_the_results": {"notes": ["The electrons, or their response, did not reach self-consistency.", "The remaining notes are on the crystal's structure and ground state.", "In r²SCAN+rVV10, a gap as narrow as this crystal's is often half the real one, or less."]}, "run_times": {"this_calculation": ["HSE06 single point (8 atoms, 36 k-points): 33 s on 16 vCPUs (AMD EPYC).", "HSE06 DFPT permittivity and Born charges with their ground state, with its SCF unconverged, 2 runs (8 atoms, 36 k-points): 21 to 40 s each on 32 vCPUs (AMD EPYC).", "Together these used 41 vCPU-minutes."]}}